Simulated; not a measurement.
{"formula": "SrCoNi2", "space_group": "R-3m", "property": "relaxed structure and formation energy", "method": {"name": "r²SCAN", "program": "dft", "known_error": "On magnetic metals in our tests, it missed measured formation enthalpies by 0.08 eV per atom and volumes by 2% on average. Its competing phases and elements may have used any of our builds. Put on one zero, their energies agreed within 0.13 meV per atom in nine of ten, but about one magnetic run in fifty ended in another state."}, "notes": ["A learned potential took the relaxation's first steps, and DFT finished it. No distortion of lower symmetry was looked for, except any that an order of spins or orbitals brings, so the crystal may be unstable against one.", "The hull is built from a list of measured and predicted phases of these elements, in the same method. Most of those were relaxed by a learned potential and then loosely by DFT, which in a few left the potential's cell as it was.", "In our tests the cohesive energies of 22 transition metals missed by 0.4 eV per atom on average, and a compound carries its elements' errors in proportion.", "The states at the Fermi level are averaged over about 0.1 eV.", "Our list of phases has no other structure of this formula, so none was compared.", "r²SCAN puts the magnetic metals Cr, Fe and Co too low in energy beside many of their compounds, so one that has been made can seem unstable, most of all where that element is among its competing phases. In our tests, the formation energies of CoSb, Co₂P, Zr₂Co, HfCo₂, FeGe, FeSi and Cr₃Si lay about 0.1 to 0.2 eV per atom above measured ones, but those of Pt's alloys with Cr or Fe (CrPt₃, FePt, FePt₃ and Fe₃Pt) lay about as far below.", "r²SCAN can give a metal moments that are too large, or that the real one lacks, and can choose the wrong order."], "caution": "Some of these results are doubtful; see the notes after them.", "structure": {"cell": {"a": 4.05, "c": 15.686}, "sites": [["Sr", "3a", 0, 0, 0], ["Co", "3b", 0, 0, 0.5], ["Ni", "6c", 0, 0, 0.1862]], "relaxed_in": "r²SCAN", "before_relaxation": {"source": "a calculated one from the Alexandria database", "space_group": "R-3m", "cell": {"a": 4.08, "c": 15.665}, "sites": [["Sr", "3a", 0, 0, 0], ["Co", "3b", 0, 0, 0.5], ["Ni", "6c", 0, 0, 0.1868]]}}, "values": {"formation_energy_eV_per_atom": 0.011, "energy_above_hull_meV_per_atom": 50, "cohesive_energy_eV_per_atom": 3.95, "band_gap_eV": 0.0, "states_at_fermi_level_per_eV_per_atom": 0.99, "unenhanced_sommerfeld_coefficient_mJ_per_K2_per_mol_of_atoms": 2.32, "density_g_per_cm3": 5.9, "volume_Å3_per_atom": 18.56, "magnetic_order": "antiferromagnetic", "kind_of_order_is_decided_in_this_method": false, "net_moment_μB_per_formula_unit": 0.0, "dimensions_of_bonding": 3, "is_polar": false, "nearest_neighbours_Å": {"Co–Ni": 2.36, "Sr–Ni": 2.92}, "neighbours": {"Sr": "8 Ni (2 at 2.92 and 6 at 3.29 Å, the nearest two 180° apart) and 6 Co at 3.51 Å", "Co": "6 Ni at 2.36 Å and 6 Sr at 3.51 Å [distorted icosahedron]", "Ni": "3 Co at 2.36 Å, 3 Ni at 2.42 Å and 4 Sr (1 at 2.92 and 3 at 3.29 Å)"}, "lowest_mixture_of_other_formulas": [{"formula": "Sr2Ni3", "space_group": "P-3m1", "share_of_atoms": 0.625, "formation_energy_eV_per_atom": -0.048, "structure_is_from": "OQMD"}, {"formula": "Co3Ni", "space_group": "P6_3/mmc", "share_of_atoms": 0.25, "formation_energy_eV_per_atom": -0.021, "structure_is_from": "the Materials Project"}, {"formula": "CoNi", "space_group": "Pmma", "share_of_atoms": 0.125, "formation_energy_eV_per_atom": -0.024, "structure_is_from": "our own calculations"}], "energy_above_that_mixture_meV_per_atom": 50}, "notes_on_the_results": {"notes": ["The formation energy is relative to fcc Sr (ferromagnetic in r²SCAN, unlike the real metal; the moments lower that metal by about 8 meV per Sr atom), ferromagnetic fcc Co (lower in r²SCAN than its usual form) and ferromagnetic fcc Ni.", "The magnetic order is undecided, since the lowest states are too close to rank with confidence."]}, "run_times": {"relaxation_and_ground_state": ["The learned potential PET-OMat, first guess at the structure, which DFT may not use (4 atoms): 12 s on 4 vCPUs (AMD EPYC).", "r²SCAN single point, 8 runs: from 6 s (4 atoms, 675 k-points, light settings) to 27 s (4 atoms, 864 k-points, spin-polarised, light settings) on 4 vCPUs (Intel Xeon), summing to 2.4 min.", "r²SCAN single point, 5 runs (spin-polarised): from 7 s (8 atoms, 350 k-points, light settings) to 27 s (8 atoms, 2,000 k-points) on 16 vCPUs, summing to 72 s.", "r²SCAN relaxation, 3 runs (spin-polarised): from 6 s (4 atoms, 675 k-points, 6 steps) to 21 s (4 atoms, 4,000 k-points, 5 steps) on 16 vCPUs (AMD EPYC), summing to 33 s.", "r²SCAN single point with band energies (8 atoms, 2,000 k-points, bands at 180 k-points, spin-polarised): 26 s on 16 vCPUs (AMD EPYC).", "Together these used 45 vCPU-minutes."]}}